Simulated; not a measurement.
{"material": "rutile TiO₂, as a (001) film strained 25% of the way to the lattice of MoO₂", "wanted": "its permittivity, soft modes and gap, as a capacitor's dielectric", "series": ["rutile TiO₂, as a (hkl) film strained 25% of the way to the lattice of MoO₂: the film's plane changes", "rutile TiO₂, as a (001) film strained 25% of the way to the lattice of an electrode: the electrode changes", "rutile TiO₂, as a (001) film strained towards the lattice of MoO₂: the share of the misfit changes"], "method": "Plane-wave PAW DFT in VASP 6.6.1 (a patched build, r10), at 0 K and without spin, in a neutral periodic cell, Ti₈O₁₆. It has a cutoff of 600 eV, mostly the GW potentials, a correction for Pulay stress, and 16 k-points, moved a quarter of a step off Γ. The learned potential PET-MAD searched for distortions from 33 shaken starts, and PBEsol relaxed its lowest minimum. Each functional relaxed the atoms and the lattice itself, and went on downhill wherever a vibration at Γ was unstable, alone or with a strain, whose stiffness was taken from the learned potential. So only distortions with this cell's period were tried. The film is a bulk cell with no surfaces, which can stretch and shear out of its plane. Its strain is counted from the stress-free cell's lattice in the same functional, made tetragonal at its own volume, and is positive in tension. The electrode gives only its lattice, which is relaxed in that functional without spin, in a cell that lets its Mo atoms pair. The misfit is between the two crystals' lattices, each averaged to its ideal phase's symmetry. Force constants are by central differences: along all 69 directions in PBEsol, and along the soft and polar ones (15 in r²SCAN+rVV10 and 19 in the LDA) in the others, with PBEsol's between the rest. Optical permittivities and Born charges are by perturbation theory, which VASP doesn't have for meta-GGAs. So each permittivity that is labelled r²SCAN+rVV10 has that functional's structure and forces, but PBEsol's optical part and Born charges on that structure. For fields of 1 MV/cm, the atoms are relaxed at fixed strain under the field's forces on their zero-field Born charges, with the symmetry that the field leaves. Gaps are on a finer mesh through Γ. A hybrid's is for the r²SCAN+rVV10 structure, as PBEsol's gap there plus the hybrid's change from it on a coarse mesh. The dielectric-dependent hybrid is PBE0 with its share of exact exchange set to 1 over PBEsol's mean optical permittivity there.", "definitions": "Permittivities are relative and at fixed strain, for one domain with classical ions at 0 K, and have no part from moving walls, hopping defects or carriers. a, b and c are the conventional axes of the ideal rutile structure, as this cell deforms them. Where it shears them, values along a, b and c are along the three perpendicular directions that lie nearest to them. A mean is a third of the trace. A numerical range is for every force constant being 0.1 eV/Å² stiffer or softer, and a permittivity is given as over a value where a direction that carries a dipole is too flat to resolve. The permittivity between two fields is the change in electric displacement over the change in field, each applied to the relaxed cell. An axis's soft mode is the lowest transverse vibration that gives at least a tenth of the ions' permittivity along it, or else the one that gives most. Where several give about a tenth, a slight change in the forces can change which that is. Even with no strain, a film's plane can split equal vibrations, and so their share. A negative frequency is an imaginary one. A polar distortion is one that allows a polarisation which the ions on their ideal sites wouldn't, and may be only a dopant's off-centring. Shifts are from the nearest ideal sites, less the anions' mean shift. Their polarisation has no part from the electrons, and includes that of the atoms that move around a dopant or vacancy, which isn't ferroelectricity. Space groups hold within 0.012 Å, and coordinations are Hoppe's effective ones. A cell's framework is the bonds of the cations on Ti's sites, up to 1.3 times each one's mean length. The cell counts as its phase while it keeps most of the ideal framework's bonds, gains few others, and keeps roughly its shape, so it may be tilted, distorted, or rebuilt around a dopant.", "known_errors": ["Against measurements, where the first method is judged by marks that were set beforehand. In these checks alone, a cell with any polar distortion counts as having a 1/ε of 0, since none of the measured crystals is ferroelectric.", "1/ε of rutile, anatase, SnO₂ and GeO₂ at room temperature, in r²SCAN+rVV10, PBEsol and the LDA: 7 values are off by a mean 27%, 31% and 21%, or with signs −23%, −31% and −19% (mark 20%). That misses.", "1/ε of rutile, titanates and BaZrO₃ under 50 K, in r²SCAN+rVV10, PBEsol and the LDA: 6 values are off by a mean 32%, 49% and 31%, or with signs −27%, −49% and −2.7% (mark 20%). That misses.", "1/ε between undoped oxides or their axes, in r²SCAN+rVV10, PBEsol and the LDA: 20 changes are off by 23%, 24% and 26% of their mean size (mark 50%); the sign is right in 20, 20 and 20 of 20 (mark 80%). That passes. Scored again afterwards, with each polar cell's own permittivity: 20 changes are off by 24%, 26% and 26% of their mean size; the sign is right in 20, 19 and 20 of 20.", "Anatase's soft mode under strain, with no measurement on strained rutile, in r²SCAN+rVV10, PBEsol and the LDA: 3 changes are off by 113%, 121% and 62% of their mean size (mark 50%); the sign is right in 3, 3 and 3 of 3 (mark 100%). That misses.", "SrTiO₃'s permittivity between ±1 MV/cm at room temperature, from a fit that is probably extrapolated, and which of two directions in rutile a field lowers more, in r²SCAN+rVV10, PBEsol and the LDA: 1 value is off by 39%, 54% and 17%, or with signs 39%, 54% and 17% (mark 30%); the sign is right in 1, 1 and 1 of 1 (mark 100%). That misses.", "Undoped oxides' soft modes at room temperature, in r²SCAN+rVV10, PBEsol and the LDA: 11 values are off by a mean 17%, 27% and 15%, or with signs −14%, −27% and −9% (mark 15%). That misses.", "Lattice constants from rutile to RuO₂, IrO₂ and SnO₂, in r²SCAN+rVV10, PBEsol and the LDA: 6 changes are off by 10%, 17% and 16% of their mean size (mark 20%); the sign is right in 6, 6 and 6 of 6 (mark 100%). That passes.", "Undoped oxides' lattice constants at room temperature, in r²SCAN+rVV10, PBEsol and the LDA: 12 values are off by a mean 0.2%, 0.3% and 1.2%, or with signs −0.2%, −0.3% and −1.2% (mark 0.5%). That passes.", "Undoped oxides' optical permittivity, which for the first method is PBEsol's on its structure, in r²SCAN+rVV10, PBEsol and the LDA: 7 values are off by a mean 15%, 16% and 15%, or with signs 15%, 16% and 15% (mark 10%). That misses.", "Undoped oxides' gaps, mostly optical ones, in HSE06, the dielectric-dependent hybrid, r²SCAN+rVV10, PBEsol and the LDA: 18 values are off by a mean 8%, 6%, 29%, 42% and 40%, or with signs −2.6%, 3.0%, −29%, −42% and −40% (mark 10%); 11 changes are off by 38%, 20%, 38%, 48% and 43% of their mean size (mark 50%); the sign is right in 10, 11, 10, 9 and 10 of 11 (mark 80%). That passes.", "Undoped rutile TiO₂ is much too soft here. Its permittivity in r²SCAN+rVV10 is about 270 along a and 440 along c, against a measured 90 and 167 at room temperature, and 115 and 251 at 4 K (Samara and Peercy). So it probably turns polar too readily with strain or dopants. In PBEsol even the stress-free crystal distorts, by its vibration at (½, ½, ¼), which the real one doesn't.", "A ferroelectric cell's permittivity is that of one frozen domain. So a dopant or strain that makes it more polar can lower it here, and yet raise it at room temperature, by bringing the Curie point nearer. No such permittivity has a check against measurements.", "A finer k-mesh moved a soft mode's force constant by up to 0.1 eV/Å² in rutile, anatase and SrTiO₃, which is about 3% of a permittivity of 100, and 30% of one of 1,000. Equivalent axes can differ by as much. Four cases were repeated whole on finer meshes, which moved their gaps by under 1%.", "In the first 63 repeats in Quantum ESPRESSO, with other potentials, PBEsol's 1/ε differed by a median 3%. Soft crystals differed more: KTaO₃'s permittivity was about 330 here and 2,500 there, and BaO's 109 and 75.", "The learned potential slightly favours polar forms. Of the first 135 cells that were searched again from another seed, two ended lower, by 1 and 4 meV per formula unit. "], "doubts": ["Some of these results are doubtful; see the notes after them."], "static_permittivity_normal_to_the_film": {"r²SCAN+rVV10": 346, "PBEsol": 443, "LDA": 500}, "static_permittivity_along_a_b_c": {"r²SCAN+rVV10": [187, 187, 346], "PBEsol": [163, 163, 443], "LDA": [255, 255, 500]}, "mean_static_permittivity": {"r²SCAN+rVV10": 240, "PBEsol": 256, "LDA": 337}, "principal_static_permittivities": {"r²SCAN+rVV10": [184, 190, 346], "PBEsol": [156, 170, 443], "LDA": [251, 258, 500]}, "optical_permittivity_along_a_b_c": {"PBEsol on the r²SCAN+rVV10 structure": [7.04, 7.04, 8.75], "PBEsol": [6.91, 6.91, 8.65], "LDA": [7.22, 7.22, 8.92]}, "normal to the film": {"static_permittivity's_numerical_range": {"r²SCAN+rVV10": [323, 372], "PBEsol": [401, 491], "LDA": [458, 550]}, "permittivity_between_fields_of_±1_MV_per_cm": {"r²SCAN+rVV10": 390, "PBEsol": 498, "LDA": 357}, "polarisation_gained_in_each_field_uC_per_cm2": {"r²SCAN+rVV10": [34.41, 34.41], "PBEsol": [43.98, 43.98], "LDA": [31.53, 31.53]}, "energy_stored_in_each_field_J_per_cm3": {"r²SCAN+rVV10": [16.24, 16.24], "PBEsol": [17.21, 17.21], "LDA": [12.27, 12.27]}}, "soft_mode_along_a_b_c_per_cm": {"r²SCAN+rVV10": [99, 99, 115], "PBEsol": [101, 101, 100], "LDA": [101, 101, 100]}, "its_share_of_the_ions'_permittivity": {"r²SCAN+rVV10": [0.17, 0.17, 0.98], "PBEsol": [0.18, 0.18, 0.96], "LDA": [0.11, 0.11, 1.0]}, "the_cell's_lowest_and_highest_optical_vibration_per_cm": {"PBEsol": [-11, 778]}, "gap_eV": {"r²SCAN+rVV10": 2.26, "PBEsol": 1.93, "LDA": 1.87, "HSE06": 3.44, "dielectric-dependent hybrid": 3.09}, "dielectric-dependent_hybrid's_share_of_exact_exchange": 0.131, "space_group": {"r²SCAN+rVV10": "I2_12_12_1", "PBEsol": "I2_12_12_1", "LDA": "I2_12_12_1"}, "a_b_c_A": {"r²SCAN+rVV10": [4.65, 4.65, 2.928], "PBEsol": [4.656, 4.656, 2.919], "LDA": [4.617, 4.617, 2.894]}, "angles_deg": {"r²SCAN+rVV10": [90.0, 90.0, 90.0], "PBEsol": [90.0, 90.0, 90.0], "LDA": [90.0, 90.0, 90.0]}, "volume_per_formula_unit_A3": {"r²SCAN+rVV10": 31.65, "PBEsol": 31.64, "LDA": 30.85}, "mean_polar_shift_of_Ti_along_a_b_c_A": {"r²SCAN+rVV10": [0.0, 0.0, 0.0], "PBEsol": [0.0, 0.0, 0.0], "LDA": [0.0, 0.0, 0.0]}, "saddles_that_it_left": {"PBEsol": ["P4_2nm, with a vibration of 44i per cm, for a gain of 0.67 meV per formula unit", "Imma, with a vibration of 72i per cm, for a gain of 1.26 meV per formula unit"]}, "as_a_film": {"normal_along_a_b_c": [0.0, 0.0, 1.0], "electrode's_a_A": {"r²SCAN+rVV10": [4.848], "PBEsol": [4.846], "LDA": [4.814]}, "strain_of_a_that_sets_the_plane_percent": {"r²SCAN+rVV10": [1.44], "PBEsol": [1.37], "LDA": [1.44]}, "mean_stress_in_the_plane_GPa": {"r²SCAN+rVV10": 4.8, "PBEsol": 4.1, "LDA": 5.3}, "energy_over_the_stress-free_cell_meV_per_formula_unit": {"r²SCAN+rVV10": 14.8, "PBEsol": 11.5, "LDA": 15.5}}, "what_explains_them_in_r²SCAN+rVV10": {"by_element": {"Ti": {"mean_bond_A": 1.958, "shortest_bond_A": 1.895, "coordination": 5.8, "largest_shift_A": 0.09, "mean_PBEsol_born_charge_along_a_b_c_e": [5.95, 5.95, 7.62]}, "O": {"largest_shift_A": 0.0, "mean_PBEsol_born_charge_along_a_b_c_e": [-2.98, -2.98, -3.81]}}, "framework's_bonds": {"ideal": 48, "lost": 0, "new": 0}, "valence_edge": {"over_the_mean_potential_at_the_oxygen_cores_eV": 122.71, "elements'_shares": {"O": 0.95, "Ti": 0.05}}, "conduction_edge": {"over_the_mean_potential_at_the_oxygen_cores_eV": 124.98, "elements'_shares": {"Ti": 0.96}}}, "changes": {"from": "rutile TiO₂, as a (001) film at 0% biaxial strain", "1000 over the static permittivity normal to the film": {"r²SCAN+rVV10": 0.6, "PBEsol": 1.2, "LDA": -1.0, "methods_agree_on_the_sign": "no"}, "1000 over the mean static permittivity": {"r²SCAN+rVV10": 1.1, "PBEsol": 1.9, "LDA": -1.1, "methods_agree_on_the_sign": "no"}, "the permittivity between fields of ±1 MV/cm normal to the film": {"r²SCAN+rVV10": 86.0, "PBEsol": 83.0, "LDA": 85.0, "methods_agree_on_the_sign": "yes"}, "the gap, in eV": {"r²SCAN+rVV10": 0.05, "PBEsol": 0.06, "LDA": 0.03, "HSE06": 0.04, "dielectric-dependent hybrid": 0.09, "methods_agree_on_the_sign": "yes"}}, "r²SCAN+rVV10_structure": {"cell_A": [[4.65, 4.65, 0.0], [4.65, -4.65, 0.0], [-4.65, 0.0, -5.856]], "fractional_positions": {"Ti": "0.3626 0.8750 0.7500; 0.1250 0.6110 0.2500; 0.8874 0.3750 0.7500; 0.2605 0.2416 0.5003; 0.6250 0.1390 0.2500; 0.9895 0.9913 0.9997; 0.7398 0.7587 0.5003; 0.5102 0.5084 0.9997", "O": "0.3753 0.1802 0.7503; 0.3750 0.5698 0.7497; 0.0549 0.7496 0.4996; 0.4445 0.7501 0.4999; 0.1250 0.3194 0.2500; 0.1250 0.9302 0.2500; 0.1951 0.5000 0.0004; 0.8750 0.0701 0.7503; 0.8747 0.6799 0.7497; 0.5554 0.2499 0.4999; 0.9447 0.2500 0.4996; 0.6250 0.4306 0.2500; 0.3053 0.0004 0.0004; 0.6946 0.9999 0.0001; 0.6250 0.8198 0.2500; 0.8055 0.5001 0.0001"}}, "notes_on_the_results": {"doubts": ["In r²SCAN+rVV10, PBEsol and the LDA a vibration is so flat that the space group, and the directions of any tilts or polarisation, aren't settled."]}, "run_times": ["a search with the learned potential PET-MAD, 3 runs (12 to 24 atoms): 35 to 69 s each on 16 vCPUs (AMD EPYC, Intel Xeon).", "PBEsol relaxation in VASP, 9 runs (12 to 24 atoms): 153 to 617 s each on 16 vCPUs (AMD EPYC, Intel Xeon).", "PBEsol forces on displaced atoms in VASP, 16 runs (24 atoms): 449 to 1,010 s each on 16 vCPUs (AMD EPYC, Intel Xeon).", "r²SCAN+rVV10 relaxation in VASP, 3 runs (12 to 24 atoms): 631 to 1,492 s each on 16 vCPUs (AMD EPYC).", "PBEsol permittivity and Born charges by perturbation theory in VASP, 3 runs (24 atoms): 1,203 to 1,696 s each on 16 vCPUs (AMD EPYC).", "r²SCAN+rVV10 forces on displaced atoms in VASP, 8 runs (24 atoms): 676 to 910 s each on 16 vCPUs (AMD EPYC, Intel Xeon).", "r²SCAN+rVV10 relaxation under constant forces in VASP, 4 runs (24 atoms): 650 to 1,642 s each on 16 vCPUs (AMD EPYC, Intel Xeon).", "r²SCAN+rVV10 levels on a fine mesh in VASP (24 atoms): 564 s on 16 vCPUs (AMD EPYC).", "PBEsol relaxation under constant forces in VASP (24 atoms): 764 s on 16 vCPUs (Intel Xeon).", "PBEsol levels on a fine mesh in VASP, 3 runs (24 atoms): 204 to 304 s each on 16 vCPUs (AMD EPYC, Intel Xeon).", "LDA relaxation in VASP, 3 runs (12 to 24 atoms): 361 to 877 s each on 16 vCPUs (AMD EPYC, Intel Xeon).", "LDA forces on displaced atoms in VASP, 4 runs (24 atoms): 286 to 906 s each on 16 vCPUs (AMD EPYC, Intel Xeon).", "LDA permittivity and Born charges by perturbation theory in VASP (24 atoms): 985 s on 16 vCPUs (AMD EPYC).", "LDA relaxation under constant forces in VASP (24 atoms): 768 s on 16 vCPUs (AMD EPYC).", "LDA levels on a fine mesh in VASP (24 atoms): 281 s on 16 vCPUs (AMD EPYC).", "HSE06 single point in VASP, 2 runs (24 atoms): 667 to 926 s each on 32 vCPUs (AMD EPYC, Intel Xeon).", "dielectric-dependent hybrid single point in VASP (24 atoms): 581 s on 32 vCPUs (AMD EPYC)."]}